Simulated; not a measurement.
{"formula": "Ca2MnAlO5", "space_group": "Ima2", "property": "magnetocrystalline anisotropy and orbital moments", "method": {"name": "r²SCAN with spin–orbit coupling, by second variation with a local stand-in for r²SCAN's exchange–correlation kernel in the spins' response", "program": "dft", "known_error": "On 20 ferromagnetic metals in our tests, given their measured structures and orders, it had the measured easy direction for 15 and the anisotropy constant within a factor of two for 10, but another order can reverse its sign."}, "notes": ["These values belong to the calculated collinear order, which may well not be the real one, and another order would have others.", "The finest k-mesh has 1,944 points, with 124 empty bands and a smearing of 0.1 eV.", "An element's sites are numbered as they come in the structure.", "The remaining notes are on the crystal's structure and ground state.", "r²SCAN+U can choose the wrong magnetic order, or give one to a crystal that really has none."], "caution": "The crystal's structure or ground state is in some doubt; see the notes after the results.", "values": {"anisotropy_constant_MJ_per_m3": null}, "structure": {"cell": {"a": 14.676, "b": 5.551, "c": 5.285}, "sites": [["Ca", "8c", 0.1108, 0.0294, 0], ["Mn", "4a", 0, 0, 0.4901], ["Al", "4b", 0.25, 0.5736, 0.0308], ["O", "4b", 0.25, 0.6445, 0.3639], ["O", "8c", 0.0135, 0.7464, 0.2417], ["O", "8c", 0.1478, 0.0709, 0.4605]], "relaxed_in": "r²SCAN+U (U = 1.7 eV on Mn)", "starting_structure": "a measured one from the Crystallography Open Database"}, "ground_state": {"method": "r²SCAN+U", "program": "dft", "energy_above_hull_meV_per_atom": 3, "magnetic_order": "ferromagnetic", "kind_of_order_is_decided_in_this_method": false}, "notes_on_the_results": {"notes": ["None of the figures below is given as a value, since it is an oxide or a halide that comes out as a metal, which is often false and then spoils the anisotropy.", "Spin–orbit coupling is added to the collinear state by second variation. In r²SCAN the spin moments within atomic spheres are Mn 3.29, O2 0.04, O3 0.03 μB. This calculation leaves out the U, so its moments and gap differ from the ground state's. The net spin moment gives μ₀M = 0.43 T.", "The easiest direction comes out as a. Spins along c cost 0.354 meV per magnetic atom more, and along b, the hardest, 0.361. The barrier between the first two is K = 0.53 MJ/m³, to within about 0.01 from the k-points and their smearing.", "Orbital moments within atomic spheres, in second variation, with the spins along a and then along c, and positive where parallel to the atom's spin: Mn −0.019 and −0.009; O2 0.002 and 0.001 μB.", "The remaining notes are on the crystal's structure and ground state.", "The crystal comes out as a metal with its U, which suits insulators: a U favours moments, and an order of charges or orbitals that would open a gap can be missed."]}, "run_times": {"this_property": ["r²SCAN single point with force-theorem magnetic anisotropy, 2 runs (18 atoms, 243 k-points, spin-polarised): 82 s and 4.0 min (1,944-point k-mesh for the non-self-consistent bands) on 16 vCPUs (AMD EPYC).", "pymatgen, Ewald sums of magnetic dipoles: 1 s on 4 vCPUs (Intel Xeon).", "Together these used 86 vCPU-minutes."]}}